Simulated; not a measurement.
{"formula": "CoRuF6", "space_group": "R-3", "property": "Mössbauer parameters", "of": {"nucleus": "99Ru"}, "method": {"name": "r²SCAN", "program": "dft", "known_error": "In our tests its isomer shifts missed 11 measured ones by 0.06 mm/s on average, of a range of 1.9."}, "notes": ["The parameters are for atoms at rest. Velocities are for the γ ray of 89.4 keV. They are calculated without the U, on the structure and in the magnetic order that r²SCAN+U gave. The coupling is eQVzz, for the excited level's tabulated quadrupole moment Q of +231 mb (Stone, IAEA, INDC(NDS)-0833, 2021).", "The hyperfine field rests on the calculated magnetic order, leaves out its orbital and dipolar parts, which can be as large, and isn't given as a value. In our tests on two oxides, with parallel spins, it was 0.9 and 2.9 times the measured one.", "The isomer shift is against Ru metal, from the density at the nucleus by a straight line that is fitted to the measured shifts of 11 sites. Four of those are complex ions, which we calculated in salts of our own choice. We haven't compared this nucleus's calculated couplings with measured ones.", "The gradients are those of the magnetic state, whose order, uneven filling of the orbitals or slight distortion can give a site a gradient or an asymmetry that the structure's symmetry forbids.", "The gradient at Ru depends on how its open d shell is filled, which spin–orbit coupling, left out here, can change. In our tests on four salts of Fe with nearly degenerate d orbitals, the splittings were mostly 1.6 to 3 times too large.", "The remaining notes are on the crystal's structure and ground state.", "r²SCAN+U can choose the wrong magnetic order, or give one to a crystal that really has none."], "caution": "The crystal's structure or ground state is in some doubt; see the notes after the results.", "structure": {"cell": {"a": 5.019, "c": 13.707}, "sites": [["Co", "3a", 0, 0, 0], ["Ru", "3b", 0, 0, 0.5], ["F", "18f", 0.0125, 0.3645, 0.2487]], "relaxed_in": "r²SCAN+U (U = 2.3 eV on Co)", "starting_structure": "a calculated one, made by putting other elements into a structure from the Materials Project or the Crystallography Open Database and relaxing it with the learned potential PET-OMat"}, "values": {"sites": {"Ru": {"isomer_shift_mm_per_s": -0.39, "quadrupole_coupling_mm_per_s": 1.82, "Vzz_1e21_V_per_m2": 23.5, "asymmetry": 0.0, "Vzz_axis": "at 28° to its shortest bond (to F)", "contact_hyperfine_field_T": null}}}, "ground_state": {"method": "r²SCAN+U", "program": "dft", "energy_above_hull_meV_per_atom": 0, "magnetic_order": "antiferromagnetic"}, "notes_on_the_results": {"notes": ["At Ru the calculation gives a contact hyperfine field of size 42.8 T.", "By Löwdin's projections, Ru's d orbitals hold 5.84 electrons, and dxy + dx²−y² − (dxz + dyz)/2 − dz² is +0.68, with z along the axis of Vzz. These counts move charge from anions to cations, so they compare only between sites with like neighbours, and to about 0.03 electron. A positive imbalance makes Vzz more positive, but uneven p orbitals, which aren't counted, often outweigh it.", "The remaining notes are on the crystal's structure and ground state.", "In its magnetic order, a distortion strains the crystal by up to 0.5% and shifts atoms by up to 0.03 Å, which is averaged out in the structure that is given.", "The electrons with a U may settle in several states, and this is the lowest that a search found in this cell.", "The crystal has moments on Ru, which has no U, and in our tests on such compounds the gap in r²SCAN+U was typically a third of HSE06's.", "The ground state leaves out spin–orbit coupling, which is strong on Ru, and can change or remove the moments, and with them the order and any gap."]}, "run_times": {"this_property": ["r²SCAN single point, 3 runs (16 atoms, spin-polarised): from 22 s (54 k-points) to 2.0 min (200 k-points) on 16 vCPUs (AMD EPYC), summing to 4.0 min.", "r²SCAN single point with electric field gradients (16 atoms, 200 k-points, spin-polarised): 2.0 min on 16 vCPUs (AMD EPYC).", "Together these used 96 vCPU-minutes."]}}